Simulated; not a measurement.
{"formula": "Na2HoYS4", "space_group": "P2/m", "property": "relaxed structure and formation energy", "method": {"name": "r²SCAN", "program": "our DFT code", "known_error": "On compounds of trivalent lanthanides with 4f in the core in our tests, it missed measured volumes by 1.5% and five formation enthalpies by 0.1 eV per atom on average. Its competing phases and elements may have used any of our builds. Put on one zero, their energies agreed within 0.13 meV per atom in nine of ten, but about one magnetic run in fifty ended in another state."}, "notes": ["A learned potential took the relaxation's first steps, and DFT finished it. No distortion of lower symmetry was looked for, except any that an order of spins or orbitals brings, so the crystal may be unstable against one.", "The hull is built from a list of measured and predicted phases of these elements, in the same method. Most of those were relaxed by a learned potential and then loosely by DFT, which in a few left the potential's cell as it was.", "A label such as Na1 counts that element's sites, in the structure's order.", "The formation energy is relative to bcc Na, hcp Ho (taken without spin, though weak 5d moments would lower that metal by about 20 meV per atom in r²SCAN with 4f frozen), hcp Y (ferromagnetic in r²SCAN, unlike the real metal; the moments lower that metal by about 40 meV per Y atom) and orthorhombic S₈.", "Our list of phases has no other structure of this formula, so none was compared.", "Ho is calculated as trivalent, with its 4f electrons held in the core, so their moment and levels are left out. Its PAW file is pslibrary's, regenerated with an added f projector that was set by agreement with VASP.", "Holding 4f in the core leaves false steps in formation energy from one lanthanide to the next. The energy above the hull mostly cancels these steps. A frozen 4f shell overstates the lanthanides' contraction. In our r²SCAN tests against measured cells, insulators' volumes were typically 2% too large with Pr or Nd and 1 to 2% too small with Dy to Tm, against 0.5% too large with Y, La or Lu.", "The gap in r²SCAN is usually too narrow, but the 4f levels that are left out, above all Pr's and Tb's, can really lie inside a wide gap, and make the real one narrower still."], "values": {"formation_energy_eV_per_atom": -2.149, "energy_above_hull_meV_per_atom": 0, "band_gap_eV": 2.69, "gap_is_direct": true, "least_direct_gap_eV": 2.69, "density_g_per_cm3": 3.95, "volume_Å3_per_atom": 22.49, "magnetic_order_without_4f_moments": "none", "dimensions_of_bonding": 3, "is_polar": false, "nearest_neighbours_Å": {"Ho–S": 2.73, "Y–S": 2.74, "Na–S": 2.91}, "neighbours": {"Na1": "6 S at 2.91 Å [NaS₆ octahedron, angles 86 to 94°]", "Na2": "6 S at 2.92 Å [NaS₆ octahedron, angles 86 to 94°]", "Ho": "6 S at 2.73 Å [HoS₆ octahedron]", "Y": "6 S (4 at 2.74 and 2 at 2.75 Å) [YS₆ octahedron]", "S1": "2 Ho at 2.73 Å, 1 Y at 2.75 Å and 3 Na (1 at 2.91 and 2 at 2.92 Å)", "S2": "1 Ho at 2.73 Å, 2 Y at 2.74 Å and 3 Na (2 at 2.91 and 1 at 2.92 Å)"}, "shortest_distances_of_other_pairs_Å": {"Na–Na": 3.96, "Ho–Ho": 3.96, "Y–Y": 3.96, "Ho–Y": 3.96}, "lowest_mixture_of_other_formulas": [{"formula": "NaHoS2", "space_group": "R-3m", "share_of_atoms": 0.5, "formation_energy_eV_per_atom": -2.152, "structure_is_from": "the Materials Project"}, {"formula": "NaYS2", "space_group": "R-3m", "share_of_atoms": 0.5, "formation_energy_eV_per_atom": -2.146, "structure_is_from": "the Materials Project"}], "energy_above_that_mixture_meV_per_atom": 0}, "structure": {"cell": {"a": 6.865, "b": 3.962, "c": 6.998, "beta": 109.09}, "sites": [["Na", "1a", 0, 0, 0], ["Na", "1e", 0.5, 0.5, 0], ["Ho", "1f", 0, 0.5, 0.5], ["Y", "1g", 0.5, 0, 0.5], ["S", "2m", 0.2412, 0, 0.7275], ["S", "2n", 0.2558, 0.5, 0.2718]], "relaxed_in": "r²SCAN", "before_relaxation": {"source": "a calculated one from the Alexandria database", "space_group": "P2/m", "cell": {"a": 6.888, "b": 3.978, "c": 7.065, "beta": 108.94}, "sites": [["Na", "1a", 0, 0, 0], ["Na", "1e", 0.5, 0.5, 0], ["Ho", "1f", 0, 0.5, 0.5], ["Y", "1g", 0.5, 0, 0.5], ["S", "2m", 0.2406, 0, 0.7261], ["S", "2n", 0.2566, 0.5, 0.2733]]}}, "notes_on_the_results": {"notes": ["Through its 6 S, Na1 shares edges with 6 Na, 4 Ho and 2 Y, and corners with 6 Y. Through its 6 S, Na2 shares edges with 6 Na, 2 Ho and 4 Y, and corners with 6 Ho. Through its 6 S, Ho shares edges with 6 Na, 2 Ho and 4 Y, and corners with 6 Na. Through its 6 S, Y shares edges with 6 Na, 4 Ho and 2 Y, and corners with 6 Na.", "No moments survive from a start with parallel spins.", "The band gap is direct, at Γ. The conduction bands are as low at the zone-boundary point k = (0.5, 0.5, −0.5), to within 0.01 eV. Here k is in the reciprocal axes of the conventional cell."]}, "run_times": {"relaxation_and_ground_state": ["The learned potential PET-OMat, first guess at the structure, which DFT may not use (8 atoms): 7 s on 4 vCPUs (AMD EPYC).", "Our DFT code, r²SCAN single point, 2 runs (8 atoms): 11 s (54 k-points, spin-polarised) and 23 s (240 k-points) on 4 vCPUs (Intel Xeon).", "Our DFT code, r²SCAN relaxation (8 atoms, 54 k-points, 5 steps): 12 s on 4 vCPUs (Intel Xeon).", "Our DFT code, r²SCAN single point with band energies, 2 runs (8 atoms, 54 k-points): 8 s (bands at 18 k-points) and 14 s (bands at 127 k-points) on 4 vCPUs (Intel Xeon).", "Together these used 5.0 vCPU-minutes."]}}